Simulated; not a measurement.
{"formula": "Ce3Cu3Sb4", "space_group": "I-43d", "property": "Bader charges", "method": {"name": "r²SCAN, with Bader's analysis of the density", "program": "our DFT code", "known_error": "In our tests on over 100 crystals, our DFT code's and VASP's mean charges of an element differed by 0.01 e in the median, and by about 0.3 e at most, in perchlorates, where our DFT code's match a calculation with all the electrons."}, "notes": ["A Bader charge is not an oxidation state: in a salt it's usually smaller, and in an alloy it also counts how the atoms share the space.", "Our own script averages the atoms' charges, and gives any maximum of the density on a bond between two like atoms of a non-metal or metalloid to those atoms.", "The values leave out spin–orbit coupling.", "The remaining notes are on the crystal's structure and ground state.", "r²SCAN leaves the 4f electron of trivalent Ce at the Fermi level, which can make an insulator a metal. A partly filled 4f shell has several states in r²SCAN, and a calculation can end in one that is up to 0.1 eV per atom above the lowest.", "In our tests on intermetallic compounds and pnictides of trivalent Ce, HSE06 narrowed the gap in over a third, and widened it in most others. So the gap in r²SCAN can be too wide as well as too narrow.", "The ground state leaves out spin–orbit coupling, which may narrow its gap.", "r²SCAN can choose the wrong magnetic order, or give one to a crystal that really has none."], "caution": "The crystal's structure or ground state is in some doubt; see the notes after the results.", "structure": {"cell": {"a": 9.808}, "sites": [["Ce", "12a", 0.375, 0, 0.25], ["Cu", "12b", 0.875, 0, 0.25], ["Sb", "16c", 0.078, 0.078, 0.078]], "relaxed_in": "r²SCAN", "starting_structure": "a calculated one from the Materials Project"}, "values": {"mean_charges_e": {"Ce": 1.5, "Cu": -0.35, "Sb": -0.87}, "mean_basin_volumes_Å3": {"Ce": 21.3, "Cu": 16.0, "Sb": 31.0}}, "ground_state": {"method": "r²SCAN", "program": "our DFT code", "energy_above_hull_meV_per_atom": 0, "magnetic_order": "antiferromagnetic", "kind_of_order_is_decided_in_this_method": false}, "notes_on_the_results": {"notes": ["The remaining notes are on the crystal's structure and ground state.", "The magnetic order is undecided, since the lowest states are too close to rank with confidence.", "The magnetic order is in doubt, since the runs that ranked the orders may have filled the orbitals differently."]}, "run_times": {"this_property": ["Our DFT code, r²SCAN single point with Bader charges (20 atoms, 5×5×5 k-mesh, spin-polarised): 26 min on 16 vCPUs (Intel Xeon)."]}}